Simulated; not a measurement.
{"formula": "Tm2S3", "space_group": "Ia-3", "property": "relaxed structure and ground state", "method": {"name": "rVV10", "program": "VASP 6.6.1", "in_general": "The crystal is relaxed with density functional theory in VASP, a plane-wave PAW code, using rVV10, a nonlocal van der Waals functional, with spin. DFT starts from a learned potential's guess (PET-MAD or PET-OMat) where that lies near the starting structure, and from the starting structure too where the guess goes far. A few collinear magnetic orders are tried wherever a moment survives, and the relaxation keeps the starting symmetry unless such an order lowers it. All this is at 0 K, for perfectly ordered crystals, without zero-point energy, spin–orbit coupling or a Hubbard U. VASP gives the energies, forces and stresses, and our own optimiser moves the atoms and the cell, with the stress corrected for the finite cutoff.", "caveats": ["Tm's empty 4f level may really lie below the conduction band, and narrow the gap.", "Holding 4f in the core can leave false steps in formation energy against La and Lu, which keep it in the valence. We haven't measured them in rVV10. A frozen 4f shell overstates the lanthanides' contraction. In our r²SCAN tests against measured cells, insulators' volumes were typically 2% too large with Pr or Nd and 1 to 2% too small with Dy to Tm, against 0.5% too large with Y, La or Lu.", "Our PAW files hold the 4f electrons of Tm in the core, as those of a trivalent ion, so its 4f moments and levels are left out unless a method treats that shell by name."]}, "notes": ["Tm is calculated as trivalent, with its 4f electrons held in the core, so their moment and levels are left out."], "structure": {"cell": {"a": 12.586}, "sites": [["Tm", "8a", 0, 0, 0], ["Tm", "24d", 0.2975, 0, 0.25], ["S", "48e", 0.089, 0.1441, 0.6331]], "relaxed_in": "rVV10", "starting_structure": "a measured one from the Crystallography Open Database", "before_relaxation": {"space_group": "Ia-3", "cell": {"a": 12.489}, "sites": [["Tm", "8a", 0, 0, 0], ["Tm", "24d", 0.2978, 0, 0.25], ["S", "48e", 0.0891, 0.1438, 0.6334]]}}, "values": {"volume_Å3_per_atom": 24.92, "density_g_per_cm3": 5.78, "formation_energy_eV_per_atom": -2.155, "band_gap_eV": 2.25, "least_direct_gap_eV": 2.25, "magnetic_order_without_4f_moments": "none"}, "measured": ["Measured at an unlisted temperature: a = 12.489 Å (Zhurnal Neorganicheskoi Khimii 35, 869, 1990; COD 1537163). The relaxed volume is 2.4% larger. In the measured cell, the relaxed fractional coordinates put every atom within 0.01 Å of its measured place."], "notes_on_the_results": {"notes": ["Relaxed Tm₂S₃: space group Ia-3, 40 atoms in the primitive cell, 24.92 Å³ per atom, 5.78 g/cm³", "Neighbours: Tm1 has 6 S at 2.71 Å [TmS₆ octahedron, angles 83 to 97°]. Tm2 has 6 S (2 at 2.70, 2 at 2.73 and 2 at 2.74 Å). S has 4 Tm at 2.70 to 2.74 Å.", "Formation energy: −2.155 eV per atom, from hcp Tm (space group P6_3/mmc) and orthorhombic S₈ (space group Fddd).", "Holding 4f in the core can leave false steps in formation energy against La and Lu, which keep it in the valence. We haven't measured them in rVV10. A frozen 4f shell overstates the lanthanides' contraction. In our r²SCAN tests against measured cells, insulators' volumes were typically 2% too large with Pr or Nd and 1 to 2% too small with Dy to Tm, against 0.5% too large with Y, La or Lu. Tm's empty 4f level may really lie below the conduction band, and narrow the gap.", "Magnetism: no moments survive from a start with parallel spins. Tm's 4f moment is left out, since its 4f electrons are held in the core.", "Band gap (rVV10): 2.25 eV, direct, at Γ."]}, "run_times": {"this_calculation": ["The learned potential PET-OMat, first guess at the structure, which DFT may not use (40 atoms): 7 s on 4 vCPUs (Intel Xeon).", "VASP, rVV10 single point, 2 runs (40 atoms): 2.0 min (3×3×3 k-mesh) and 3.4 min (2×2×2 k-mesh, spin-polarised, light settings) on 32 vCPUs.", "The learned potential PET-OMat, finite-difference Hessian to precondition DFT's relaxation (40 atoms): 9 s on 4 vCPUs (Intel Xeon).", "VASP, rVV10 relaxation (40 atoms, 2×2×2 k-mesh, 3 steps): 5.5 min on 32 vCPUs (AMD EPYC).", "VASP, rVV10 single point with band energies (40 atoms, 3×3×3 k-mesh, bands at 10 k-points): 3.1 min on 32 vCPUs (Intel Xeon).", "Together these used 7.5 vCPU-hours."]}}